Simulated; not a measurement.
{"formula": "Cs5TlBr6", "space_group": "C2/m", "property": "Bader charges", "method": {"name": "r²SCAN+rVV10, with Bader's analysis of the density", "program": "our DFT code", "known_error": "In our tests on over 100 crystals, our DFT code's and VASP's mean charges of an element differed by 0.01 e in the median, and by about 0.3 e at most, in perchlorates, where our DFT code's match a calculation with all the electrons."}, "notes": ["A Bader charge is not an oxidation state: in a salt it's usually smaller, and in an alloy it also counts how the atoms share the space.", "Our own script averages the atoms' charges, and gives any maximum of the density on a bond between two like atoms of a non-metal or metalloid to those atoms.", "The values leave out spin–orbit coupling.", "The remaining notes are on the crystal's structure and ground state.", "Without spin–orbit coupling, the gap in r²SCAN+rVV10 of a halide of Tl or Pb is typically about 10% too narrow.", "With spin–orbit coupling a gap in r²SCAN+rVV10 is usually too narrow, so it needn't be nearer the real one than the gap without."], "values": {"mean_charges_e": {"Cs": 0.83, "Tl": 0.68, "Br": -0.81}, "mean_basin_volumes_Å3": {"Cs": 40.6, "Tl": 35.7, "Br": 46.9}}, "structure": {"cell": {"a": 8.716, "b": 15.089, "c": 8.706, "beta": 109.54}, "sites": [["Cs", "2a", 0, 0, 0], ["Cs", "4g", 0, 0.3295, 0], ["Cs", "4h", 0, 0.1654, 0.5], ["Tl", "2d", 0, 0.5, 0.5], ["Br", "4i", 0.2645, 0, 0.744], ["Br", "8j", 0.2384, 0.341, 0.7398]], "relaxed_in": "r²SCAN+rVV10", "starting_structure": "a calculated one from the Alexandria database"}, "ground_state": {"method": "r²SCAN+rVV10", "program": "our DFT code", "energy_above_hull_meV_per_atom": 47, "magnetic_order": "none"}, "notes_on_the_results": {"notes": ["The basins leave out 4% of the cell, where the density is under 0.001 electrons per bohr³."]}, "run_times": {"this_property": ["Our DFT code, r²SCAN+rVV10 single point with Bader charges (12 atoms, 80 k-points): 8 s on 16 vCPUs (AMD EPYC)."]}}